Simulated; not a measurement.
{"formula": "EuMg3Ge3", "space_group": "Cmcm", "property": "magnetic ground state among collinear orders", "method": {"name": "r²SCAN", "program": "dft", "known_error": "On compounds whose moments are Eu's in our tests, it told rightly whether a magnet has a net moment or is an antiferromagnet in 40 of 65, gave a net moment to 25 of the 51 antiferromagnets, and gave moments to all 6 that have no magnetic order. Its competing phases and elements may have used one too. Put on one zero, their energies agreed within 0.13 meV per atom in nine of ten, but about one magnetic run in fifty ended in another state."}, "notes": ["The moments are spins alone, and a site's is that within a sphere whose radius is about 0.4 of its atom's shortest bond.", "r²SCAN puts Eu's filled 4f levels too high, which narrows the gap of a compound of divalent Eu or closes it, and its volume can be 5% too small.", "r²SCAN can choose the wrong magnetic order in a metal."], "caution": "Some of these results are doubtful; see the notes after them.", "values": {"magnetic_order": "antiferromagnetic", "kind_of_order_is_decided_in_this_method": true, "net_moment_μB_per_formula_unit": 0.0, "site_moments_μB": {"Eu": [6.85, -6.85]}, "list_of_orders": [{"order": "the ground state's order (spins opposed in all of the Eu–Eu pairs at 4.08 Å, none at 4.48 Å and all at 12.42 Å)", "energy_meV_per_magnetic_atom": -6.4}, {"order": "spins opposed in all of the Eu–Eu pairs at 4.08 Å, none at 4.48 Å and none at 12.42 Å", "energy_meV_per_magnetic_atom": -6.0}, {"order": "spins opposed in none of the Eu–Eu pairs at 4.08 Å, all at 4.48 Å and half at 12.42 Å", "energy_meV_per_magnetic_atom": -5.3}, {"order": "spins opposed in half of the Eu–Eu pairs at 4.08 Å, none at 4.48 Å and half at 12.42 Å", "energy_meV_per_magnetic_atom": -2.0}, {"order": "parallel spins", "energy_meV_per_magnetic_atom": 0}]}, "structure": {"cell": {"a": 4.484, "b": 30.785, "c": 4.531}, "sites": [["Eu", "4c", 0, 0.0551, 0.25], ["Mg", "4c", 0, 0.6462, 0.25], ["Mg", "4c", 0, 0.7499, 0.25], ["Mg", "4c", 0, 0.8531, 0.25], ["Ge", "4c", 0, 0.1984, 0.25], ["Ge", "4c", 0, 0.4025, 0.25], ["Ge", "4c", 0, 0.4823, 0.25]], "relaxed_in": "r²SCAN", "starting_structure": "a calculated one from the Materials Project"}, "ground_state": {"method": "r²SCAN", "program": "dft", "energy_above_hull_meV_per_atom": 10}, "notes_on_the_results": {"notes": ["By their coarse meshes of k-points, the list's energies can be several meV off.", "Spins are opposed in all of the Eu–Eu pairs at 4.08 Å and in none at 4.48 Å. The spins form alternating (010) layers, 3.4 to 12.0 Å apart.", "This is the lowest state found from eight collinear starts. The list's distances and energies, per Eu, are from rougher runs with fewer k-points, on the structure relaxed from parallel spins. With the full k-points, and relaxed only where that promised a gain, this state lies 6.4 meV per Eu below parallel spins. Relaxing this order promised next to no gain, so its structure is the one to which the parallel start relaxed. The list leaves out further states, from −1.1 up."]}}